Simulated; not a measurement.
{"formula": "Gd2Co12P7", "space_group": "P-6", "property": "Mössbauer parameters", "of": {"nucleus": "155Gd"}, "method": {"name": "r²SCAN", "program": "dft", "known_error": "In our tests its isomer shifts missed 17 measured ones by 0.02 mm/s on average, of a range of 0.7."}, "notes": ["The parameters are for atoms at rest. Velocities are for the γ ray of 86.5 keV. The coupling is eQVzz, for the ground level's tabulated quadrupole moment Q of +1270 mb (Stone, IAEA, INDC(NDS)-0833, 2021). A site's number counts its element's sites in the structure's order.", "The isomer shift is against a source in SmPd₃, from the density at the nucleus by a straight line that is fitted to the measured shifts of 17 sites. Thirteen of those sites are in closely related silicides, and none is in an oxide. In our tests on three metals, Vzz was 0.4 to 1.6 times the measured one.", "Spin–orbit coupling is left out, which can move the gradients at and beside Gd. In our tests it moved some heavy elements' by next to nothing, and Bi's in Bi₂Se₃ by over half.", "The gradients are those of the magnetic state, whose order, uneven filling of the orbitals or slight distortion can give a site a gradient or an asymmetry that the structure's symmetry forbids.", "The remaining notes are on the crystal's structure and ground state.", "r²SCAN can give a metal moments that are too large, or that the real one lacks, and can choose the wrong order."], "structure": {"cell": {"a": 8.92, "c": 3.643}, "sites": [["Gd", "1a", 0, 0, 0], ["Gd", "1d", "1/3", "2/3", 0.5], ["Co", "3j", 0.0938, 0.3928, 0], ["Co", "3j", 0.3938, 0.2144, 0], ["Co", "3k", 0.0497, 0.7646, 0.5], ["Co", "3k", 0.548, 0.1224, 0.5], ["P", "1e", "2/3", "1/3", 0], ["P", "3j", 0.0773, 0.6351, 0], ["P", "3k", 0.2643, 0.042, 0.5]], "relaxed_in": "r²SCAN", "starting_structure": "a calculated one from the Open Quantum Materials Database"}, "values": {"sites": {"Gd1": {"isomer_shift_mm_per_s": 0.53, "quadrupole_coupling_mm_per_s": -0.3, "Vzz_1e21_V_per_m2": -0.69, "asymmetry": 0, "Vzz_axis": "along c"}, "Gd2": {"isomer_shift_mm_per_s": 0.51, "quadrupole_coupling_mm_per_s": -1.29, "Vzz_1e21_V_per_m2": -2.94, "asymmetry": 0, "Vzz_axis": "along c"}}, "mean_isomer_shift_mm_per_s": 0.52}, "ground_state": {"method": "r²SCAN", "program": "dft", "energy_above_hull_meV_per_atom": 0, "magnetic_order": "ferromagnetic"}, "notes_on_the_results": {"notes": ["No hyperfine field is given, since in our tests at Eu and Gd its contact part was 3 to 8 times the whole measured field."]}, "run_times": {"this_property": ["r²SCAN single point with electric field gradients, 2 runs (21 atoms, spin-polarised): 4.2 min (504 k-points) and 5.2 min (882 k-points) on 16 vCPUs (AMD EPYC)."]}}